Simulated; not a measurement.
{"formula": "Ba3SrSb2O9", "space_group": "P-1", "property": "Bader charges", "method": {"name": "r²SCAN, with Bader's analysis of the density", "program": "our DFT code", "known_error": "In our tests on over 100 crystals, our DFT code's and VASP's mean charges of an element differed by 0.01 e in the median, and by about 0.3 e at most, in perchlorates, where our DFT code's match a calculation with all the electrons."}, "notes": ["A Bader charge is not an oxidation state: in a salt it's usually smaller, and in an alloy it also counts how the atoms share the space.", "Our own script averages the atoms' charges, and gives any maximum of the density on a bond between two like atoms of a non-metal or metalloid to those atoms.", "The values leave out spin–orbit coupling.", "The remaining notes are on the crystal's structure and ground state.", "The gap in r²SCAN is typically 20 to 30% too narrow, by our tests."], "values": {"mean_charges_e": {"Ba": 1.62, "Sr": 1.61, "Sb": 2.97, "O": -1.38}, "mean_basin_volumes_Å3": {"Ba": 24.8, "Sr": 15.4, "Sb": 9.1, "O": 15.3}}, "structure": {"cell": {"a": 6.114, "b": 6.118, "c": 15.173, "alpha": 90.17, "beta": 91.99, "gamma": 119.79}, "sites": [["Ba", "2i", 0.0115, 1.005, 0.2498], ["Ba", "2i", 0.3087, 0.6465, 0.9067], ["Ba", "2i", 0.3567, 0.6781, 0.5976], ["Sr", "1a", 0, 0, 0], ["Sr", "1b", 0, 0, 0.5], ["Sb", "2i", 0.3087, 0.6493, 0.344], ["Sb", "2i", 0.3591, 0.6874, 0.1562], ["O", "2i", 0.0542, 0.5641, 0.2346], ["O", "2i", 0.0815, 0.327, 0.3939], ["O", "2i", 0.1761, 0.8421, 0.3981], ["O", "2i", 0.1774, 0.3999, 0.0767], ["O", "2i", 0.2756, 0.908, 0.0906], ["O", "2i", 0.3131, 0.1996, 0.891], ["O", "2i", 0.4151, 0.2602, 0.5713], ["O", "2i", 0.4378, 0.486, 0.2544], ["O", "2i", 0.5151, 0.9468, 0.2612]], "relaxed_in": "r²SCAN", "starting_structure": "a measured one from the Crystallography Open Database"}, "ground_state": {"method": "r²SCAN", "program": "our DFT code", "energy_above_hull_meV_per_atom": 0, "magnetic_order": "none"}, "run_times": {"this_property": ["Our DFT code, r²SCAN single point with Bader charges (30 atoms, 96 k-points): 30 s on 16 vCPUs (AMD EPYC)."]}}